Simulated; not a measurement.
{"formula": "Mn2CoInN", "space_group": "P4/mmm", "property": "a calculation that gave no result", "of": {"calculation": "magnetocrystalline anisotropy", "settings": {"functional": "r2SCAN", "self-consistent": false}}, "method": {"name": "magnetocrystalline anisotropy, for the crystal as relaxed in r²SCAN", "program": "dft"}, "notes": ["The remaining notes are on the crystal's structure and ground state.", "r²SCAN can give a metal moments that are too large, or that the real one lacks, and can choose the wrong order.", "r²SCAN's large moments on Mn made several metals' volumes over 5% too large in our tests."], "caution": "The crystal's structure or ground state is in some doubt; see the notes after the results.", "structure": {"cell": {"a": 3.99, "c": 4.022}, "sites": [["Mn", "2e", 0, 0.5, 0.5], ["Co", "1a", 0, 0, 0], ["In", "1c", 0.5, 0.5, 0], ["N", "1b", 0, 0, 0.5]], "relaxed_in": "r²SCAN", "starting_structure": "a calculated one from the Alexandria database"}, "ground_state": {"method": "r²SCAN", "program": "dft", "energy_above_hull_meV_per_atom": 140, "magnetic_order": "antiferromagnetic"}, "notes_on_the_results": {"notes": ["The anisotropy is not settled, since the spins' response to spin–orbit coupling comes out unstable. An unstable response may be the method's fault, or the calculated collinear order may be no minimum.", "The remaining notes are on the crystal's structure and ground state.", "In its magnetic order, a distortion strains the crystal by up to 2.8%, which is averaged out in the structure that is given."]}, "run_times": {"this_calculation": ["r²SCAN single point with force-theorem magnetic anisotropy, stopped by an error, 3 runs (10 atoms, 336 k-points, spin-polarised): 48 s to 2.2 min each on 16 vCPUs (AMD EPYC), summing to 3.9 min."]}}